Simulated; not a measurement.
{"formula": "SrYSe2F", "space_group": "P4/nmm", "property": "refractive index and optical absorption", "method": {"name": "r²SCAN by independent particles, moved to HSE06's gap, without excitons, local fields, phonons or spin–orbit coupling", "program": "dft", "known_error": "In our tests on 54 crystals with direct gaps over 1.2 eV, it missed the refractive index measured below the gap by 3% on average, while Abbe numbers were about a quarter too high, and absorption near the edge was often only half the measured."}, "caution": "Some of these results are doubtful; see the notes after them.", "values": {"refractive_index_at_long_wavelengths": 2.32, "electronic_permittivity": 5.37, "refractive_index_at_589_nm": 2.43, "refractive_index_at_589_nm_by_polarisation": {"across c": 2.38, "along c": 2.54}, "birefringence_at_long_wavelengths": 0.099, "birefringence_at_589_nm": 0.169, "abbe_number": null, "onset_of_direct_absorption_at_1_per_μm_eV": 0.88, "onset_above_band_gap_eV": 0.11, "onset_of_direct_absorption_at_10_per_μm_eV": 3.39, "direct_absorption_at_589_nm_per_μm": 0.57, "efficiency_of_an_ideal_solar_cell_0.5_μm_thick_by_direct_absorption_percent": 10.4}, "structure": {"origin_choice": 2, "cell": {"a": 4.103, "c": 14.429}, "sites": [["Sr", "2c", 0.25, 0.25, 0.0973], ["Y", "2c", 0.25, 0.25, 0.6223], ["Se", "2c", 0.25, 0.25, 0.4094], ["Se", "2c", 0.25, 0.25, 0.8025], ["F", "2a", 0.75, 0.25, 0]], "relaxed_in": "r²SCAN", "starting_structure": "a calculated one from the Alexandria database"}, "ground_state": {"method": "r²SCAN", "program": "dft", "energy_above_hull_meV_per_atom": 93, "magnetic_order": "none"}, "notes_on_the_results": {"notes": ["Every transition is moved up by 0.39 eV, which makes the least direct gap 0.79 eV, as in HSE06. The band gap in HSE06 is 0.77 eV, and without phonons nothing is absorbed between the two.", "The transition across r²SCAN's least direct gap, at Γ, is forbidden or nearly so: its Kane energy 2|p|²/m is under 0.01 eV. The first transition at that point whose mean Kane energy is 1 eV or more lies 2.00 eV higher.", "Some polarisation reaches 1 per μm at 0.85 eV, but from 0.97 to 2.75 eV none does, and only at 3.13 eV do they all. By axis, it is first reached at 0.85 eV across c and 3.13 eV along c. In between, the strongest absorption falls back to 0.48 per μm, at 1.29 eV.", "Up to 8 eV, the mean ε₂, smoothed by 0.1 eV, has peaks of 0.31 at 0.9 eV, 5.3 at 4.1 eV, 5.6 at 4.7 eV and 8.4 at 6.2 eV.", "Light of 589 nm lies above the direct gap, so the index there is the real part of a complex one, which we haven't tested and which can change fast with the wavelength. The mean index rises by 0.1489 from 656 to 486 nm, for an Abbe number of 9.6, which doesn't count, since the crystal absorbs at or near those wavelengths.", "Sunlight (AM1.5G) offers 56.3 mA/cm² above the band gap of 0.77 eV, of which a film 500 nm thick on a mirror, with no reflection at its front, absorbs 24.1. With only the radiative loss of a perfect absorber with that gap, a film's efficiency would be 10.4%.", "Spin–orbit coupling, which is left out, narrows the band gap by 0.09 eV, and may move the onsets by as much.", "A weaker band lies below the main absorption, and the onset at 1 per μm may be either's.", "The onsets share the error of HSE06's gap. In our tests on 27 semiconductors to which it gave under 1 eV, HSE06 missed the measured gap by 0.2 eV on average.", "The remaining notes are on the crystal's structure and ground state.", "In r²SCAN, a gap as narrow as this crystal's is often half the real one, or less."]}, "run_times": {"this_property": ["HSE06 single point with band energies (10 atoms, 98 k-points, bands at 3 k-points): 23 s on 16 vCPUs (AMD EPYC).", "r²SCAN single point with independent-particle optics (10 atoms, 144 k-points, 125 bands, k·p interpolation between the k-points): 84 s on 4 vCPUs (AMD EPYC).", "r²SCAN single point with independent-particle optics (10 atoms, 144 k-points, 1 k-point for the optics, 34 empty bands): 22 s on 4 vCPUs (AMD EPYC).", "Together these used 13 vCPU-minutes."]}}